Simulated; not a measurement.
{"formula": "Zr4InAlC2", "space_group": "P-6m2", "property": "plasma frequency and Fermi velocity", "method": {"name": "r²SCAN", "program": "The DFT code and BoltzTraP2 26.3.1", "known_error": "In our tests on 28 metals, its plasma frequencies missed the measured ones by 13% in the median and were mostly too high, most of all in the magnets Fe and FeSn, at 1.7 and 2.6 times the measured."}, "notes": ["BoltzTraP2 interpolated the bands from 735 irreducible k-points. The sums over the Fermi surface are at 300 K, without spin–orbit coupling. The plasma frequency is Drude's, unscreened. All electrons are taken to have one mean free path λ, which isn't calculated. Correlations that make electrons heavier are left out."], "structure": {"cell": {"a": 3.341, "c": 14.807}, "sites": [["Zr", "2g", 0, 0, 0.3398], ["Zr", "2h", "1/3", "2/3", 0.1707], ["In", "1a", 0, 0, 0], ["Al", "1d", "1/3", "2/3", 0.5], ["C", "2i", "2/3", "1/3", 0.2541]], "relaxed_in": "r²SCAN", "starting_structure": "a calculated one from the Open Quantum Materials Database"}, "values": {"plasma_frequency_eV": 3.81, "rms_fermi_velocity_1e5_m_per_s": 5.98, "resistivity_times_mean_free_path_1e-16_ohm_m2": 20.8, "lowest_plasma_frequency_eV": 1.7, "highest_plasma_frequency_eV": 4.51, "resistivity_times_mean_free_path_along_best_axis_1e-16_ohm_m2": 15.3, "resistivity_times_mean_free_path_along_worst_axis_1e-16_ohm_m2": 75.7}, "ground_state": {"method": "r²SCAN", "program": "dft", "energy_above_hull_meV_per_atom": 36, "magnetic_order": "none"}, "notes_on_the_results": {"notes": ["The plasma frequency is 4.51 eV in the ab plane and 1.70 along c, with a root mean square of 3.81. On their own k-mesh, these sums have 0.28 states per eV and atom at the Fermi level.", "The resistivity times λ is 15.3 × 10⁻¹⁶ Ω m² in the ab plane and 75.7 along c, with a harmonic mean of 20.8."]}, "run_times": {"this_property": ["r²SCAN single point with band energies, 2 runs (8 atoms, 432 k-points): 28 s (bands at 72 k-points) and 33 s (bands at 132 k-points) on 4 vCPUs (Intel Xeon).", "r²SCAN single point with band energies, 5 runs (8 atoms, 432 k-points): from 6 s (bands at 300 k-points) to 32 s (bands at 320 k-points) on 16 vCPUs, summing to 88 s.", "BoltzTraP2, band interpolation and Boltzmann transport, 4 runs (8 atoms, 5 bands): from 6 s (72 irreducible k-points) to 9 s (735 irreducible k-points) on 4 vCPUs (AMD EPYC), summing to 27 s.", "Together these used 29 vCPU-minutes."]}}